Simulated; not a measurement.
{"material": "ZrO2 with Gd on 3.12% of the cation sites and Nb on 3.12% of the cation sites, stress-free", "series": ["Fluorite oxides with 1 Gd on cation sites and 1 Nb on cation sites, in a cell of 32 formula units, stress-free: the host changes", "ZrO2 with 1 X on cation sites and 1 Nb on cation sites, in a cell of 32 formula units, stress-free: the element X changes", "ZrO2 with n Gd on cation sites and n Nb on cation sites, in a cell of 32 formula units, stress-free: the number n changes"], "method": "Plane-wave PAW DFT in our DFT code, with static nuclei, in a neutral periodic cell of 32 formula units, Zr30GdNbO64. Structures were searched with the learned potential PET-MAD, which also proposed the steps, and relaxed on r²SCAN+rVV10's forces at the k-point (¼, ¼, ¼). Values in r²SCAN, PBEsol and LDA are each relaxed again in that functional, on its own lattice, and HSE06's are single points on the r²SCAN+rVV10 structures. Energies, gaps and charges are taken on four k-points that include Γ, after a search for lower electronic states, which also tries spin in the main method, and in the others if the gap is narrow. A gap is between the last filled and the first empty level there, a defect's included. The smooth cutoff is centred at 570 eV, or 510 eV in HSE06. The cell's edges are free and its angles held. The polar phase's long axis is a, its polar and spacer layers alternate along b, and its polar axis is c. Space groups are those of the pure oxides. The starting state was tested for a plateau by relaxing its atoms further, towards 0.001 eV/Å, and then its cell if they moved, and any fall of over 0.5 meV per formula unit was kept. The reversed states and any minimum on a route weren't tested so. The cations are in one fixed quasi-random arrangement. The 4f shell of Gd is held in the core. Coordinations are Hoppe's effective ones, with their weighted bond lengths. The dopants' and vacancies' sites aren't searched again in the reversed state, so it can differ in energy. Uniform reversal is a climbing elastic band on which the rows of anions along c are held in step, as is the ions' net shift along a and b. The atoms are otherwise free. A barrier is its top over the starting state. That top wasn't tested for a second unstable direction, so a lower way may lie beside it. The polarisation is half the charge that a reversal moves along c, by Berry phases. Those phases, and the images' and the reversed state's energies, are at (¼, ¼, ¼). The steepest slope is the field along c at which the band's own path would run downhill throughout. Nothing is relaxed in a field, so it only estimates the intrinsic coercive field. Real films switch by nuclei and moving walls, at lower fields. The free path holds no atoms, and its barrier depends on the cell's size. It was searched with PET-MAD, on which its way between the saddles rests. The other methods have only the saddle that is highest in the main one.", "known_errors": ["The checks against measurements give mean differences, for r²SCAN+rVV10 unless another method is named. Our marks were set beforehand. A value's is in brackets, and changes between compositions or stresses have to be within 50% of their size, with 80% going the right way.", "The polarisation by the tetragonal route, against spontaneous ones inferred from Y-doped HfO2 films: 12% off on 3 values (mark 20%). This met our marks.", "That polarisation, against √3 times the remanent one of (111) HfO2 films with Ce, Y or Zr: 2.1 times as large on 5 values (mark 20%); the changes are 46% off; 2 of 2 go the right way. This missed our marks. A remanent value counts only the part of a film that is polar and switches.", "The steepest slope of a uniform reversal's energy against its polarisation, on the route where it's least, against the coercive fields along c of (111) HfO2 films with Ce, Y or Zr: 7.7 times as large on 5 values (mark 50%). This missed our marks. Films switch by nuclei and moving walls.", "Barriers have no measured values. Other dopants weren't checked, nor the effects of vacancies or strain.", "VASP's r²SCAN+rVV10 differs by 4% on 22 barriers (of 74 meV per formula unit on average).", "In undoped crystals, on 24 barriers (of 106 meV per formula unit on average), the differences from the RPA are 5% for r²SCAN+rVV10, 7% for r²SCAN, 5% for PBEsol, 9% for LDA and 12% for HSE06.", "The free path is searched twice, the second time harder, and the lower sound one is kept. ", "Our DFT code warns that the Berry phases' mesh is coarse, but 2×2×4 k-points changed 15 polarisations by 0.3% at most.", "Another quasi-random arrangement of the dopants changed 48 uniform barriers by 11% on average, and 37 meV per formula unit at most."], "doubts": ["Some of these results are doubtful; see the notes after them."], "starting_state": {"r²SCAN+rVV10": {"a_b_c_A": [5.278, 5.067, 5.09], "volume_per_cation_site_A3": 34.03, "by_element": {"Gd": {"coordination": 6.8, "bond_A": 2.291, "bader_charge_e": 2.21}, "Zr": {"coordination": 6.7, "bond_A": 2.146, "bader_charge_e": 2.69}, "Nb": {"coordination": 6.4, "bond_A": 2.044, "bader_charge_e": 2.88}, "O": {"coordination": 3.4, "bond_A": 2.143, "bader_charge_e": -1.34}}, "mean_anion_shifts_from_fluorite_A": {"tetragonal_along_a": 0.359, "polar_along_c": 0.287, "antipolar_along_c": 0.28}}, "gap_eV": {"r²SCAN+rVV10": 3.57, "HSE06": 4.66}}, "uniform_reversal": {"by the tetragonal structure": {"motion": "The threefold oxygens go back through their fluorite sites, and the same layers end polar.", "barrier_meV_per_formula_unit": {"r²SCAN+rVV10": 36.5, "r²SCAN": 34.8, "PBEsol": 36.5, "LDA": 34.7, "HSE06": 34.7}, "polarisation_uC_per_cm2": {"r²SCAN+rVV10": 53.4, "r²SCAN": 51.1, "PBEsol": 54.1, "LDA": 56.2}, "steepest_slope_as_a_field_there_and_back_MV_per_cm": {"r²SCAN+rVV10": [9.7, 9.8], "r²SCAN": [9.2, 9.2], "PBEsol": [9.7, 9.8], "LDA": [10.1, 10.3]}, "reversed_state's_energy_meV_per_formula_unit": {"r²SCAN+rVV10": -2.4, "r²SCAN": -2.4, "PBEsol": -2.2, "LDA": -2.2}, "r²SCAN+rVV10": {"tetragonal_minimum": "yes", "anions'_mean_travel_against_the_cations_A": 0.575, "effective_charge_of_an_anion_over_that_travel_e": -1.97, "images": {"charge_switched_uC_per_cm2": [0.0, 7.5, 14.6, 21.8, 28.3, 40.0, 53.6, 66.8, 78.1, 85.1, 92.2, 99.3, 106.8], "energy_meV_per_formula_unit": [0.0, 6.3, 20.3, 32.8, 36.5, 28.0, 19.4, 27.1, 34.6, 30.5, 17.7, 3.8, -2.4], "largest_force_left_eV_per_A": 0.07}}, "top": {"r²SCAN+rVV10": {"a_b_c_A": [5.255, 5.096, 5.102], "volume_per_cation_site_A3": 34.15, "by_element": {"Gd": {"coordination": 7.4, "bond_A": 2.316, "bader_charge_e": 2.22}, "Zr": {"coordination": 6.3, "bond_A": 2.136, "bader_charge_e": 2.69}, "Nb": {"coordination": 5.0, "bond_A": 1.968, "bader_charge_e": 2.86}, "O": {"coordination": 3.1, "bond_A": 2.133, "bader_charge_e": -1.34}}, "mean_anion_shifts_from_fluorite_A": {"tetragonal_along_a": 0.308, "polar_along_c": 0.126, "antipolar_along_c": 0.095}}, "gap_eV": {"r²SCAN+rVV10": 3.76, "HSE06": 4.86}}}, "with the layers changing roles": {"motion": "The spacer layers turn polar as the polar ones turn into spacers. Halfway is the Pbcn structure, or the tetragonal one where the antipolar shift vanishes.", "barrier_meV_per_formula_unit": {"r²SCAN+rVV10": 102.0, "r²SCAN": 71.8, "PBEsol": 101.1, "HSE06": 55.1}, "HSE06_along_the_band": {"about": "The r²SCAN+rVV10 top is image 6, where the start is 0. HSE06 was run on each inner image whose r²SCAN+rVV10 energy over the start is positive and exceeds 80% of HSE06's at that top, and its highest counts as its top. Its own path wasn't relaxed.", "energy_by_image_meV_per_formula_unit": {"2": 26.3, "3": 45.3, "4": 51.9, "5": 48.9, "6": 42.8, "7": 48.2, "8": 55.1, "9": 51.2, "10": 30.0}}, "another_way": "In r²SCAN+rVV10 this band keeps an antipolar shift halfway, as the Pbcn structure does. A second band to the same state, begun by the tetragonal structure, has a barrier of 37.0 meV per formula unit. So this route's other values aren't for the lowest way to that state.", "polarisation_uC_per_cm2": {"r²SCAN+rVV10": 53.4, "r²SCAN": 51.1, "PBEsol": 54.1, "LDA": 56.2}, "steepest_slope_as_a_field_there_and_back_MV_per_cm": {"r²SCAN+rVV10": [14.2, 12.9], "r²SCAN": [11.8, 11.9], "PBEsol": [14.1, 13.0]}, "reversed_state's_energy_meV_per_formula_unit": {"r²SCAN+rVV10": 0.3, "r²SCAN": 0.4, "PBEsol": 0.2, "LDA": 0.1}, "no_field": "In LDA the band takes another way, or is too irregular for one.", "antipolar_shift_near_halfway_A": {"r²SCAN+rVV10": 0.33, "r²SCAN": 0.34, "PBEsol": 0.33, "LDA": 0.01}, "r²SCAN+rVV10": {"anions'_mean_travel_against_the_cations_A": 0.575, "effective_charge_of_an_anion_over_that_travel_e": -1.97, "images": {"charge_switched_uC_per_cm2": [0.0, 10.9, 23.3, 33.9, 42.4, 48.3, 52.4, 54.7, 59.4, 68.3, 81.2, 95.5, 106.8], "energy_meV_per_formula_unit": [0.0, 11.4, 42.1, 73.3, 92.4, 100.1, 102.1, 101.2, 95.8, 78.1, 44.1, 12.2, 0.3], "largest_force_left_eV_per_A": 0.07}}, "top": {"r²SCAN+rVV10": {"a_b_c_A": [5.623, 5.031, 5.186], "volume_per_cation_site_A3": 36.68, "by_element": {"Gd": {"coordination": 5.9, "bond_A": 2.266, "bader_charge_e": 2.22}, "Zr": {"coordination": 5.7, "bond_A": 2.095, "bader_charge_e": 2.7}, "Nb": {"coordination": 5.5, "bond_A": 1.982, "bader_charge_e": 2.9}, "O": {"coordination": 2.8, "bond_A": 2.093, "bader_charge_e": -1.34}}, "mean_anion_shifts_from_fluorite_A": {"tetragonal_along_a": 0.52, "polar_along_c": 0.006, "antipolar_along_c": 0.329}}, "gap_eV": {"r²SCAN+rVV10": 4.09, "HSE06": 5.19}}}, "across the cation planes": {"motion": "The threefold oxygens go on through a plane of cations, by the Pbcm structure. That moves charge the opposite way to the other two routes.", "barrier_meV_per_formula_unit": {"r²SCAN+rVV10": 126.7, "r²SCAN": 139.7, "PBEsol": 131.8, "LDA": 128.2, "HSE06": 160.4}, "polarisation_uC_per_cm2": {"r²SCAN+rVV10": 66.4, "r²SCAN": 68.1, "PBEsol": 66.3, "LDA": 66.1}, "steepest_slope_as_a_field_there_and_back_MV_per_cm": {"r²SCAN+rVV10": [13.6, 13.7], "r²SCAN": [14.5, 14.6], "PBEsol": [14.3, 14.6], "LDA": [14.4, 14.8]}, "reversed_state's_energy_meV_per_formula_unit": {"r²SCAN+rVV10": 0.3, "r²SCAN": 0.5, "PBEsol": 0.3, "LDA": 0.2}, "r²SCAN+rVV10": {"anions'_mean_travel_against_the_cations_A": 0.697, "effective_charge_of_an_anion_over_that_travel_e": -2.02, "images": {"charge_switched_uC_per_cm2": [0.0, 8.5, 19.0, 32.6, 48.8, 66.8, 84.6, 100.5, 113.8, 124.3, 132.8], "energy_meV_per_formula_unit": [0.0, 7.7, 31.9, 70.5, 109.8, 126.6, 109.8, 70.8, 32.4, 8.2, 0.3], "largest_force_left_eV_per_A": 0.08}}, "top": {"r²SCAN+rVV10": {"a_b_c_A": [5.301, 5.013, 4.994], "volume_per_cation_site_A3": 33.18, "by_element": {"Gd": {"coordination": 6.8, "bond_A": 2.307, "bader_charge_e": 2.2}, "Zr": {"coordination": 6.1, "bond_A": 2.129, "bader_charge_e": 2.68}, "Nb": {"coordination": 5.7, "bond_A": 2.002, "bader_charge_e": 2.86}, "O": {"coordination": 3.0, "bond_A": 2.113, "bader_charge_e": -1.33}}, "mean_anion_shifts_from_fluorite_A": {"tetragonal_along_a": 0.372, "polar_along_c": 0.626, "antipolar_along_c": 0.625}}, "gap_eV": {"r²SCAN+rVV10": 3.75, "HSE06": 4.8}}}}, "easiest_uniform_route": {"r²SCAN+rVV10": "by the tetragonal structure or with the layers changing roles (within 2 meV)", "note": "r²SCAN+rVV10 counts the second band with the layers changing roles. The other methods have only the first bands."}, "lowest_free_path_found": {"search": "PET-MAD relaxed 14 paths, towards 3 reversed states. The one that was kept, by its r²SCAN+rVV10 top, began as the route by the tetragonal structure, taken as a moving front. It has 2 high summits in PET-MAD, of which r²SCAN+rVV10 refined 2. No path began from the second, lower band with the layers changing roles, which might have led to a lower one.", "barrier_meV_per_formula_unit": {"r²SCAN+rVV10": 31.7, "r²SCAN": 31.0, "PBEsol": 31.2, "LDA": 27.1, "HSE06": 30.7}, "r²SCAN+rVV10": {"barrier_eV_per_cell": 1.01, "barrier_over_the_lowest_uniform_one": 0.87, "rows_of_oxygen_at_the_top": {"under a fifth of the way": 2, "on their way": 6, "over four fifths of the way": 0}}, "top": {"r²SCAN+rVV10": {"a_b_c_A": [5.246, 5.094, 5.1], "volume_per_cation_site_A3": 34.08, "by_element": {"Gd": {"coordination": 7.6, "bond_A": 2.326, "bader_charge_e": 2.22}, "Zr": {"coordination": 6.4, "bond_A": 2.141, "bader_charge_e": 2.69}, "Nb": {"coordination": 5.3, "bond_A": 1.985, "bader_charge_e": 2.87}, "O": {"coordination": 3.2, "bond_A": 2.138, "bader_charge_e": -1.34}}, "mean_anion_shifts_from_fluorite_A": {"tetragonal_along_a": 0.304, "polar_along_c": 0.122, "antipolar_along_c": 0.091}}, "gap_eV": {"r²SCAN+rVV10": 3.83, "HSE06": 4.93}}}, "changes": {"from": "ZrO2, stress-free", "the barrier to uniform reversal by the tetragonal structure, in meV per formula unit": {"r²SCAN+rVV10": -5.7, "r²SCAN": -6.0, "PBEsol": -5.0, "LDA": -4.3, "HSE06": -6.4, "methods_agree_on_the_sign": "yes"}, "the barrier to uniform reversal with the layers changing roles, in meV per formula unit": {"r²SCAN+rVV10": -7.1, "r²SCAN": -7.4, "PBEsol": -6.9, "HSE06": -4.4, "methods_agree_on_the_sign": "yes among these, but there is no value in LDA", "note": "The other case's record lists a doubt on this."}, "the barrier to uniform reversal across the cation planes, in meV per formula unit": {"r²SCAN+rVV10": -2.4, "r²SCAN": -2.7, "PBEsol": -3.0, "LDA": -2.5, "HSE06": -3.4, "methods_agree_on_the_sign": "yes"}, "the barrier on the lowest free path found, in meV per formula unit": {"r²SCAN+rVV10": -10.5, "r²SCAN": -9.8, "PBEsol": -10.4, "LDA": -11.2, "HSE06": -10.2, "methods_agree_on_the_sign": "yes", "note": "The two paths differ in kind, as only one has its rows in step at its top."}, "the polarisation that reverses by the tetragonal structure, in μC/cm²": {"r²SCAN+rVV10": -0.3, "r²SCAN": -0.6, "PBEsol": -0.4, "LDA": -0.2, "methods_agree_on_the_sign": "too close to tell"}, "the polarisation that reverses across the cation planes, in μC/cm²": {"r²SCAN+rVV10": -0.1, "r²SCAN": 0.3, "PBEsol": 0.1, "LDA": 0.0, "methods_agree_on_the_sign": "too close to tell"}}, "r²SCAN+rVV10_structure_at_the_top_by_the_tetragonal_structure": {"cell_A": [[10.51, 0.0, 0.0], [0.0, 10.191, 0.0], [0.0, 0.0, 10.204]], "fractional_positions": {"Gd": "0.0032 0.0006 0.0153", "Zr": "0.0081 0.0054 0.5117; 0.9925 0.2494 0.2616; 0.9964 0.2472 0.7605; 0.0023 0.5018 0.0112; 0.0051 0.5060 0.5126; 0.9928 0.7490 0.2639; 0.9949 0.7482 0.7630; 0.2435 0.0040 0.2598; 0.2428 0.0017 0.7589; 0.2554 0.2426 0.0048; 0.2585 0.2462 0.5107; 0.2427 0.5022 0.7606; 0.2593 0.7496 0.0113; 0.2567 0.7450 0.5092; 0.5055 0.0027 0.0116; 0.5080 0.0009 0.5095; 0.4955 0.2459 0.2622; 0.4939 0.2446 0.7611; 0.5084 0.5055 0.0076; 0.5098 0.4994 0.5107; 0.4967 0.7481 0.2571; 0.4913 0.7455 0.7576; 0.7435 0.0083 0.2594; 0.7448 0.0006 0.7633; 0.7562 0.2477 0.0099; 0.7589 0.2463 0.5140; 0.7422 0.5055 0.2607; 0.7440 0.5037 0.7608; 0.7581 0.7496 0.0094; 0.7561 0.7494 0.5115", "Nb": "0.2418 0.5022 0.2569", "O": "0.1469 0.1371 0.1436; 0.1041 0.1393 0.3907; 0.1487 0.1293 0.6353; 0.1141 0.1411 0.8837; 0.0850 0.3928 0.1602; 0.1705 0.3956 0.3980; 0.0918 0.3832 0.6471; 0.1612 0.3915 0.9066; 0.1546 0.6238 0.1440; 0.1024 0.6366 0.3920; 0.1469 0.6314 0.6406; 0.1014 0.6344 0.8948; 0.1043 0.8739 0.1637; 0.1673 0.8957 0.4144; 0.0861 0.8888 0.6585; 0.1638 0.8819 0.9007; 0.3943 0.1260 0.1358; 0.3554 0.1126 0.3887; 0.3976 0.1165 0.6368; 0.3562 0.1121 0.8877; 0.3288 0.3704 0.1641; 0.4169 0.3532 0.4142; 0.3379 0.3590 0.6611; 0.4121 0.3570 0.9130; 0.3978 0.6202 0.1351; 0.3457 0.6074 0.3791; 0.3964 0.6162 0.6316; 0.3535 0.6154 0.8853; 0.3474 0.8690 0.1544; 0.4152 0.8515 0.4111; 0.3369 0.8581 0.6582; 0.4132 0.8568 0.9091; 0.6421 0.1353 0.1383; 0.6046 0.1317 0.3877; 0.6476 0.1306 0.6386; 0.6026 0.1343 0.8900; 0.5816 0.3923 0.1598; 0.6653 0.3873 0.4070; 0.5892 0.3864 0.6578; 0.6613 0.3913 0.9080; 0.6471 0.6345 0.1377; 0.5997 0.6310 0.3873; 0.6467 0.6310 0.6373; 0.6039 0.6359 0.8871; 0.5928 0.8899 0.1575; 0.6631 0.8886 0.4054; 0.5877 0.8863 0.6563; 0.6584 0.8921 0.9095; 0.8852 0.1300 0.1462; 0.8542 0.1154 0.3935; 0.8991 0.1199 0.6395; 0.8506 0.1223 0.8848; 0.8368 0.3725 0.1510; 0.9153 0.3624 0.4080; 0.8401 0.3646 0.6562; 0.9130 0.3598 0.9060; 0.8990 0.6240 0.1392; 0.8512 0.6169 0.3907; 0.8972 0.6184 0.6409; 0.8514 0.6108 0.8931; 0.8432 0.8685 0.1555; 0.9145 0.8607 0.4091; 0.8374 0.8644 0.6529; 0.8984 0.8553 0.8965"}}, "notes_on_the_results": {"doubts": ["In LDA the band with the layers changing roles settled on another way than in r²SCAN+rVV10, so its top (34.6 meV per formula unit) isn't counted as this route's barrier.", "In r²SCAN+rVV10 and PBEsol the band with the layers changing roles turns sharply at its highest image, which thus wasn't climbing when the band ended. So that barrier is only that image's height, and may be no saddle's."]}, "run_times": ["tighter r²SCAN+rVV10 relaxations of the phases in our DFT code, 12 runs (96 atoms): 36 to 356 s each on 8 vCPUs (AMD EPYC, Intel Xeon).", "one route's r²SCAN+rVV10 relaxations and elastic bands in our DFT code, with starts and steps from PET-MAD, 4 runs (96 atoms): 582 to 1,183 s each on 8 vCPUs (AMD EPYC, Intel Xeon).", "a search for paths with PET-MAD, and its r²SCAN+rVV10 saddles in our DFT code, 2 runs (96 atoms): 1,071 to 1,583 s each on 16 vCPUs (AMD EPYC).", "r²SCAN+rVV10 single points in our DFT code, with a search for lower electronic states and Bader charges (96 atoms): 1,109 s on 16 vCPUs (AMD EPYC).", "the phases, bands and saddle relaxed again in r²SCAN, in our DFT code, with steps from PET-MAD (96 atoms): 1,739 s on 8 vCPUs (AMD EPYC).", "tighter r²SCAN relaxations of the phases in our DFT code (96 atoms): 736 s on 8 vCPUs (Intel Xeon).", "r²SCAN single points in our DFT code, with a search for lower electronic states (96 atoms): 355 s on 16 vCPUs (AMD EPYC).", "the phases, bands and saddle relaxed again in PBEsol, in our DFT code, with steps from PET-MAD (96 atoms): 1,563 s on 8 vCPUs (AMD EPYC).", "tighter PBEsol relaxations of the phases in our DFT code (96 atoms): 161 s on 8 vCPUs (AMD EPYC).", "PBEsol single points in our DFT code, with a search for lower electronic states (96 atoms): 330 s on 16 vCPUs (AMD EPYC).", "the phases, bands and saddle relaxed again in LDA, in our DFT code, with steps from PET-MAD (96 atoms): 2,774 s on 8 vCPUs (AMD EPYC).", "tighter LDA relaxations of the phases in our DFT code (96 atoms): 300 s on 8 vCPUs (Intel Xeon).", "LDA single points in our DFT code, with a search for lower electronic states (96 atoms): 181 s on 16 vCPUs (AMD EPYC).", "HSE06 single points in our DFT code, with a search for lower electronic states (96 atoms): 57 s on one H200.", "r²SCAN+rVV10 single points in our DFT code, with a search for lower electronic states and Berry phases (96 atoms): 1,280 s on 16 vCPUs (AMD EPYC).", "r²SCAN single points in our DFT code, with a search for lower electronic states and Berry phases (96 atoms): 1,226 s on 16 vCPUs (AMD EPYC).", "PBEsol single points in our DFT code, with a search for lower electronic states and Berry phases (96 atoms): 812 s on 16 vCPUs (AMD EPYC).", "LDA single points in our DFT code, with a search for lower electronic states and Berry phases (96 atoms): 686 s on 16 vCPUs (AMD EPYC).", "r²SCAN+rVV10 single points in our DFT code, with a search for lower electronic states, 3 runs (96 atoms): 121 to 242 s each on 16 vCPUs (AMD EPYC, Intel Xeon).", "HSE06 single points in our DFT code, with a search for lower electronic states (96 atoms): 65 s on one H100."]}